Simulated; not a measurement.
{"formula": "TlMnAs3S6", "space_group": "P31c", "property": "lattice thermal conductivity", "of": {"temperature_K": 600}, "method": {"name": "the phonons' Boltzmann equation with three-phonon, four-phonon and isotope scattering but none by spins, and wave-like tunnelling between branches, on forces from r²SCAN", "program": "The DFT code, phono3py 4.13 and FourPhonon 1.3, with our own scripts for the force constants", "known_error": "In our tests near 300 K, some in PBEsol, crystals that were too anharmonic for this method or had imaginary modes came out at 0.3 to 4 times the measured value."}, "notes": ["An element's sites are numbered in the order in which the structure lists them.", "Wavevectors q are in the reciprocal axes of the conventional cell.", "The vibrations are calculated without spin–orbit coupling, which can shift them with such heavy atoms.", "The remaining notes are on the crystal's structure and ground state.", "r²SCAN can choose the wrong magnetic order, or give one to a crystal that really has none."], "caution": "Some of these results are doubtful; see the notes after them.", "structure": {"cell": {"a": 9.848, "c": 6.467}, "sites": [["Tl", "2b", "1/3", "2/3", 0], ["Mn", "2a", 0, 0, 0.2302], ["As", "6c", 0.0784, 0.3686, 0.4336], ["S", "6c", 0.0344, 0.4966, 0.7033], ["S", "6c", 0.1163, 0.2402, 0.9823]], "relaxed_in": "r²SCAN", "starting_structure": "a measured one from the Crystallography Open Database"}, "values": {"conductivity_W_per_m_K": null}, "ground_state": {"method": "r²SCAN", "program": "dft", "energy_above_hull_meV_per_atom": 4, "magnetic_order": "antiferromagnetic"}, "notes_on_the_results": {"notes": ["The conductivity isn't settled, since at 600 K the calculated widths of its phonons are on average 8.9% of their frequencies, and we trust this perturbation theory only up to 8%. The fitted force constants give no imaginary phonon.", "The solution itself came to 0.50 W/(m K), as a mean over directions. That and the figures below may be far off, and count as no values. In our tests, crystals that were too anharmonic mostly came out at 0.4 to 0.9 times their measured conductivities, but CuI at 4 times. The force constants were fitted to the forces in 32 randomly displaced supercells, with Born charges found by perturbation theory with PBEsol+U, on the crystal as relaxed in that, with a U of 3.9 eV on Mn.", "By direction, the solution came to 0.23 W/(m K) in the plane of a and b, and 1.05 along c.", "The forces are those of the antiferromagnetic state that was calculated, at 0 K. Its spins then have less symmetry than the crystal, so the fit averages the force constants over their domains, and misses the harmonic forces by 1.0%. Heat that the spins carry is left out, and so is their scattering of phonons. That scattering would lower the lattice's part, above all where the spins are disordered. In our test at 300 K, MnF₂, MnO and MnTe, and NiO and Fe₂O₃ with a U, came out at 0.7 to 1.4 times their measured conductivities, but Cr₂O₃ at 3.4 times.", "The heat capacity is 1.64 MJ/(m³ K). In displacements as large as classical thermal motion's, the cubic forces are 28% of the harmonic ones. The strongest bonds set that figure, which says little of a loosely held atom. Over all the modes, most of which carry little heat, the phonons' widths are on average 8.9% of their frequencies. Four-phonon collisions make 26% of the scattering of those that carry the heat.", "Half of the heat is carried by phonons below 49 cm⁻¹, and nine tenths below 284, in a spectrum that reaches 392 and whose widest gap runs from 251 to 278. Half is carried by free paths of over 2.5 nm, in modes that hold 3.1% of the heat capacity. Half is carried by phonons that are faster than 1.4 km/s, and half by those that live longer than 1.4 ps. These medians follow whichever modes still carry the heat, so more scattering can raise them. Those figures are of the mean over directions. In the worst one, half of the heat is carried by modes that hold 0.11% of the heat capacity, and the carriers' velocities have a median component that way of 0.90 km/s, and their lifetimes a median of 8.9 ps. In the best, those are 3.5%, 1.4 km/s and 1.3 ps.", "By frequency, in steps of 50 cm⁻¹ from zero, the shares of the heat are 51, 26, 8, 3, 1, 3 and 6%, with 1% above 350. By branch, counted from the lowest at each wavevector, the first 6 carry 12, 12, 10, 3, 3 and 2%, and the other 60 together 58%.", "These are the 8 modes with the largest shares of the heat on this mesh of 225 wavevectors, each with its number of equivalent wavevectors, its frequency, speed and lifetime, and their joint share: branch 3 at q = (1/5, 0, 0), ×6, 17 cm⁻¹, 1.8 km/s, 10 ps, 4.0%; branch 2 at q = (1/5, 0, 1/9), ×12, 17 cm⁻¹, 1.4 km/s, 8.4 ps, 3.1%; branch 1 at q = (1/5, 0, 1/9), ×12, 12 cm⁻¹, 1.3 km/s, 9.0 ps, 3.1%; branch 3 at q = (0, 0, 1/9), ×2, 24 cm⁻¹, 3.3 km/s, 9.6 ps, 3.1%; branch 2 at q = (1/5, 0, 0), ×6, 13 cm⁻¹, 1.5 km/s, 10 ps, 3.0%; branch 1 at q = (1/5, 0, 0), ×6, 9 cm⁻¹, 0.90 km/s, 22 ps, 2.2%; branch 9 at q = (1/5, 0, 2/9), ×12, 55 cm⁻¹, 2.6 km/s, 1.9 ps, 2.0%; branch 1 at q = (0, 0, 1/9), ×2, 10 cm⁻¹, 1.7 km/s, 18 ps, 1.6%. The modes nearest Γ also stand for the longer waves that the mesh misses, so their shares, and those of the lowest frequencies, depend on the mesh. The four-phonon rates are sampled at random, so the lifetime and share of a mode that is scattered mostly that way can be far off.", "It would be 29% higher without four-phonon scattering, the same with one isotope of each element, and 1% lower by relaxation times, which treat every collision as resisting the flow. Tunnelling between modes gives 35% of it, or 0.18 W/(m K), which is left out of the shares of the heat above. Our own correction for the longest sound waves, which phono3py's mesh samples poorly, gives 6% of the conductivity. In grains of 100 nm, whose walls scatter every phonon, it is 0.48 W/(m K), or 96% as much. That includes 0.18 W/(m K) of tunnelling, which was calculated again with the walls' scattering added to the modes' widths. Of the heat in those grains, tunnelling aside, half is carried below 55 cm⁻¹ and nine tenths below 290, and the lowest three branches carry 32%. With tunnelling, the conductivity within such a grain is 0.22 W/(m K) along a, 0.22 along b and 1.02 along c. Tunnelling isn't calculated again for the mean values without four-phonon scattering and with one isotope of each element, but is held at 0.18 W/(m K).", "By the fitted force constants, the lowest optical mode at Γ is 27 cm⁻¹, moving the atoms mostly perpendicular to c, with 50% of its kinetic energy on Tl, 22% on S (12% on S1 and 10% on S2) and 21% on As; and the lowest mode of the waves that double the cell, at M, is 14 cm⁻¹, moving the atoms mostly perpendicular to c, with 66% of its kinetic energy on Tl, 17% on As and 16% on S (14% on S1). Under 40 cm⁻¹ the fit can be off by tens of cm⁻¹, and can hide a weak instability. A mode can be low because its atoms are heavy, so these shares needn't show which atom is held most loosely.", "At 600 K its phonons are strongly damped. Heat then also shifts their frequencies, which is left out, and can change the value by a third or more.", "A separate calculation of its harmonic spectrum, by frozen waves, found no imaginary mode at its own wavevectors.", "The remaining notes are on the crystal's structure and ground state.", "Without a U, the gap in r²SCAN of a compound with moments on an open d shell can be several times too narrow."]}, "run_times": {"this_property": ["Drawing of randomly displaced supercells: 3 s on 4 vCPUs (Intel Xeon).", "r²SCAN single point, 36 runs (spin-polarised): from 42 s (132 atoms, 2 k-points) to 10 min (220 atoms, 2×2×2 k-mesh) on 16 vCPUs, summing to 69 min.", "PBEsol+U single point (44 atoms, 12 k-points, spin-polarised): 19 s on 16 vCPUs (AMD EPYC).", "PBEsol+U relaxation, 2 runs (44 atoms, spin-polarised): 47 s (12 k-points, 9 steps) and 50 s (40 k-points, 2 steps) on 16 vCPUs (AMD EPYC).", "PBEsol+U single point with band energies, 4 runs (44 atoms, 40 k-points, spin-polarised): from 75 s (bands at 10 k-points) to 2.8 min (bands at 50 k-points) on 16 vCPUs (AMD EPYC), summing to 8.8 min.", "PBEsol+U DFPT permittivity and Born charges with their ground state (44 atoms, 24 k-points, further k-points of its own for the field's response, spin-polarised): 9.9 min on 16 vCPUs (AMD EPYC).", "phono3py and FourPhonon, phonon Boltzmann transport with three-phonon scattering and randomly sampled four-phonon processes, after a fit of force constants to given forces (22 atoms, 225 three-phonon q-points): 2.7 min on 16 vCPUs (AMD EPYC).", "Together these used 25 vCPU-hours."]}}